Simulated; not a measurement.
{"film": "amorphous In–Ga–Zn oxide (In:Ga:Zn = 1:3:2)", "defect": "an oxygen vacancy", "method": "Plane-wave PAW DFT in VASP 6.6.1, with the potentials In_d, Ga_d_GW, Zn, O and H, at 450 eV, in a periodic amorphous cell of about 72 metal atoms, made self-consistent at the one k-point (¼, ¼, ¼). Each run begins with a rough one in PBEsol, which in a charged cell gives a BRMIX warning, as it starts from neutral atoms. Every run is a single point at a structure that r²SCAN relaxed in our DFT code, in a cell that a learned potential had quenched. A defect's structure is a minimum from a search about one site. It needn't be the lowest there, nor its charge the stable one. The cell has one defect for about 100 O, and a uniform background cancels any charge. Its O are matched to the perfect film's by the least movement, which also names any vacant site, and a distance from the defect is from the nearest of that site and its H. The O K edge is the absorption of X-rays by one O's 1s electron, in the dipole approximation, as the mean of three polarisations. The cell is made self-consistent, without spin, with a whole 1s electron or half of one taken from that O and from the cell, in the meta-GGA r²SCAN or LAK. With that density held, the empty levels are found at four special k-points. A line's energy is its level, plus the cost in total energy of the whole hole in the same functional, plus one constant for each method, which puts crystalline ZnO's highest peak at 537.6 eV, the median of seven published spectra, which span 1.1 eV. Lines are Gaussians, 1 eV wide at half height, and there are no vibrations or excitations of a second electron. Everything is for 528 to 548 eV. The edge is where the cross-section first reaches 0.25 Mb, the mean energy is weighted by it, and a peak is a maximum that stands out by 3% of the highest. An initial-state shift is the depth of r²SCAN's 1s level with no hole, less the mean in the perfect cell. For that, the levels of the half of the atoms that lie furthest from the defect are aligned with the perfect cell's. The O is the hydroxyl's, or at a vacancy the one within 4 Å whose level the vacancy changes most, up or down. It's compared with the O at the same site of the perfect film. A film's spectrum would be the mean over all its O. In, Ga and Zn count as bonded to O within 2.65, 2.35 and 2.5 Å, and to H within 2.45, 2.2 and 2.25, and H to O within 1.3.", "film's_making": "The film is modelled by 8 cubic, periodic and stoichiometric cells of 168 atoms, with no surface and no hydrogen of their own. A learned potential cooled each from a melt, at 10 K/ps from 1,900 to 700 K, at no pressure. r²SCAN relaxed the cells to zero pressure, though a cube keeps a shear stress of about 1 GPa, and aged them: it put a vacancy (neutral, and +2) or a proton at each O, or a hydride beside each metal atom, relaxed, undid that and relaxed again, and kept any form that was over 0.04 eV lower with no O–O or metal–metal bond. A wider search can still find lower ones. A sputtered or ALD film isn't made so, and its structure may differ.", "known_errors": "At three sites in r²SCAN with a whole hole, a 3×3×3 mesh in place of the four k-points changed the cross-section by 1% on average, and moved the edge and peaks by at most 0.1 eV, though a faint peak can come or go. No larger cell was tried, and no second code has repeated a spectrum.", "lab_check": "Six measured peaks of crystalline β-Ga₂O₃, In₂O₃ and Mg(OH)₂ were compared with our nearest ones. On the scale that we had fixed beforehand, from the highest peaks of ZnO and MgO, r²SCAN's with a whole hole were 1.0 eV off on average, or 30% of the peaks' spacing, which misses our bar of 15%. That matched different peaks of MgO, so after seeing the spectra we set the scale here on ZnO alone. On it the miss is 0.5 eV (15%) with a whole hole in either functional, which is no fresh test. Half a hole does as well on the oxides, but gives no separate first peak in the hydroxide. The heights weren't checked, and we found no measured spectrum of a film like these or of a defect.", "series": "O K edges: oxygen vacancies in amorphous In–Ga–Zn oxide (In:Ga:Zn = 1:3:2)", "cell": {"name": "cell 1, site 116", "atoms_with_no_defect": "In12 Ga36 Zn24 O96", "side_Å": 12.82, "film's_density_g/cm³": 5.48}, "charge": "0", "metals_about_the_vacant_site_in_the_perfect_film": "InGa3", "atoms_within_4_Å_of_the_defect_or_described_below,_by_their_numbers_in_this_cell,_xyz_in_Å": "the vacant site: 0.00 0.00 0.00; Ga 21: -0.03 -1.12 -0.90; Ga 15: -0.64 -0.27 1.38; Ga 34: 2.10 0.71 -0.81; O 132: 0.91 2.11 -0.61; O 136: -1.43 -0.32 -1.90; In 5: -1.38 1.88 -0.71; O 157: -1.67 1.26 1.28; O 163: 1.28 -0.38 -2.12; O 154: 2.65 -0.37 0.58; O 145: 0.65 0.24 2.72; O 98: 0.32 -2.96 -0.73; O 137: -1.57 -1.69 2.08; Ga 46: 2.12 -0.78 2.25; Zn 49: -0.56 -3.14 1.14; O 164: 1.21 -2.45 2.34; In 4: -0.20 0.22 -3.69; O 96: -1.39 2.33 -2.82", "O": "atom 132", "is": "the most changed O within 4 Å", "neighbours_(and_how_many_O_each_metal_has)": "Ga at 1.85 Å (4 O), Ga at 1.86 Å (4 O), In at 2.30 Å (6 O)", "from_the_defect_Å": 2.38, "in_the_perfect_film": "Ga at 1.82 Å (4 O), Ga at 1.86 Å (5 O), In at 2.25 Å (6 O)", "moved_from_there_Å": 0.21, "initial-state_shift_in_r²SCAN_eV": 0.68, "of_which_the_change_from_the_perfect_film_eV": 0.45, "absorption_in_the_perfect_film": {"cross-section_in_Mb_at_every_0.5_eV_from_528_eV": {"r²SCAN, whole hole": "0.00 0.00 0.00 0.00 0.00 0.00 0.01 0.03 0.11 0.27 0.55 0.86 1.00 0.96 0.92 1.04 1.05 0.86 0.74 0.77 0.84 0.77 0.60 0.49 0.52 0.58 0.57 0.45 0.35 0.32 0.29 0.29 0.30 0.33 0.35 0.34 0.30 0.29 0.31 0.33 0.36", "r²SCAN, half a hole": "0.00 0.00 0.00 0.00 0.00 0.00 0.02 0.07 0.15 0.27 0.43 0.65 0.84 0.89 0.91 1.05 1.09 0.98 0.95 1.11 1.17 0.98 0.72 0.65 0.73 0.79 0.71 0.57 0.49 0.43 0.39 0.37 0.37 0.40 0.40 0.35 0.32 0.33 0.35 0.37 0.40", "LAK, whole hole": "0.00 0.00 0.00 0.00 0.00 0.00 0.01 0.04 0.12 0.30 0.58 0.85 0.97 0.97 0.93 1.01 1.00 0.83 0.71 0.75 0.82 0.72 0.55 0.47 0.50 0.56 0.55 0.45 0.34 0.30 0.28 0.28 0.31 0.32 0.35 0.34 0.30 0.29 0.31 0.33 0.35"}, "peaks_in_eV_(and_Mb)": {"r²SCAN, whole hole": "534.1 (1.01), 535.7 (1.08), 538.0 (0.84), 540.7 (0.59), 545.1 (0.36)", "r²SCAN, half a hole": "535.8 (1.10), 537.8 (1.18), 540.5 (0.79), 544.7 (0.41)", "LAK, whole hole": "534.2 (0.98), 535.7 (1.03), 538.0 (0.82), 540.7 (0.56), 545.1 (0.35)"}, "edge_eV": {"r²SCAN, whole hole": 532.46, "r²SCAN, half a hole": 532.44, "LAK, whole hole": 532.39}, "mean_energy_eV": {"r²SCAN, whole hole": 538.49, "r²SCAN, half a hole": 538.83, "LAK, whole hole": 538.46}}, "absorption_with_the_defect": {"cross-section_in_Mb_at_every_0.5_eV_from_528_eV": {"r²SCAN, whole hole": "0.00 0.00 0.00 0.00 0.00 0.00 0.01 0.04 0.13 0.33 0.76 1.14 1.14 1.05 0.96 0.99 1.00 0.84 0.67 0.63 0.69 0.66 0.59 0.53 0.47 0.46 0.46 0.42 0.35 0.32 0.31 0.30 0.30 0.30 0.34 0.38 0.35 0.31 0.31 0.31 0.33", "r²SCAN, half a hole": "0.00 0.00 0.00 0.00 0.00 0.00 0.02 0.06 0.15 0.34 0.65 0.87 0.98 1.02 1.02 1.19 1.25 1.05 0.88 0.92 0.95 0.85 0.75 0.66 0.61 0.62 0.62 0.52 0.46 0.44 0.40 0.37 0.34 0.38 0.42 0.40 0.36 0.34 0.33 0.34 0.38", "LAK, whole hole": "0.00 0.00 0.00 0.00 0.00 0.00 0.01 0.06 0.15 0.36 0.80 1.12 1.09 1.02 0.94 0.95 0.96 0.81 0.64 0.60 0.66 0.63 0.56 0.50 0.45 0.45 0.45 0.42 0.35 0.31 0.30 0.29 0.30 0.30 0.34 0.37 0.34 0.31 0.31 0.31 0.33"}, "peaks_in_eV_(and_Mb)": {"r²SCAN, whole hole": "533.7 (1.17), 535.8 (1.01), 538.1 (0.69), 545.5 (0.38)", "r²SCAN, half a hole": "535.8 (1.26), 537.8 (0.96), 545.1 (0.42)", "LAK, whole hole": "533.6 (1.14), 535.8 (0.98), 538.1 (0.67), 545.5 (0.37)"}, "edge_eV": {"r²SCAN, whole hole": 532.35, "r²SCAN, half a hole": 532.32, "LAK, whole hole": 532.29}, "mean_energy_eV": {"r²SCAN, whole hole": 538.27, "r²SCAN, half a hole": 538.56, "LAK, whole hole": 538.25}}, "change_from_the_perfect_film_eV": {"edge": {"r²SCAN, whole hole": -0.11, "r²SCAN, half a hole": -0.12, "LAK, whole hole": -0.09}, "mean energy": {"r²SCAN, whole hole": -0.22, "r²SCAN, half a hole": -0.27, "LAK, whole hole": -0.21}}, "run_times": ["r²SCAN ground state, with core levels and field gradients, in VASP, 2 runs (167 to 168 atoms): 764 to 909 s each on 16 vCPUs (AMD EPYC, Intel Xeon).", "r²SCAN single point with a core hole, and its absorption at that density, in VASP, 2 runs (167 to 168 atoms): 2,237 to 2,981 s each on 16 vCPUs (AMD EPYC).", "r²SCAN single point with half a core hole, and its absorption at that density, in VASP, 2 runs (167 to 168 atoms): 1,512 to 1,735 s each on 16 vCPUs (AMD EPYC, Intel Xeon).", "LAK single point with a core hole, and its absorption at that density, in VASP, 2 runs (167 to 168 atoms): 2,082 to 2,516 s each on 16 vCPUs (AMD EPYC, Intel Xeon).", "LAK ground state, with core levels and field gradients, in VASP, 2 runs (167 to 168 atoms): 886 to 1,279 s each on 16 vCPUs (AMD EPYC)."]}